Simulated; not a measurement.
{"formula": "YOS", "space_group": "Cmce", "property": "elastic stiffness", "method": {"name": "r²SCAN, from the stresses under strains of about 1% with the atoms relaxed, at 0 K", "program": "dft", "known_error": "In our tests of r²SCAN on semiconductors and insulators without moments, the bulk modulus was typically 6% from the measured one (167 crystals), and the shear modulus 4%, mostly too high (57)."}, "notes": ["The constants are the independent ones, in Voigt's notation, with x along a and y in the plane of a and b.", "The first three moduli are a polycrystal's, as Hill's means of Reuss's and Voigt's bounds, and they give the sound speeds and the Debye temperature. The hydrostatic bulk modulus is a single crystal's, in the limit of zero pressure. The minimum conductivity is Cahill's estimate of what vibrations alone would carry in the same solid fully disordered, at high temperature, and isn't the crystal's.", "An elastically stable crystal can still have unstable vibrations.", "The remaining notes are on the crystal's structure and ground state.", "The gap in r²SCAN is typically 20 to 30% too narrow, by our tests."], "values": {"bulk_modulus_GPa": 109, "shear_modulus_GPa": 54.0, "young_modulus_GPa": 139, "poisson_ratio": 0.29, "elastically_stable": true, "elastic_constants_GPa": {"C11": 174, "C12": 56.8, "C13": 56.4, "C22": 214, "C23": 81.7, "C33": 217, "C44": 92.1, "C55": 32.8, "C66": 32.3}, "density_g_per_cm3": 4.57, "hydrostatic_bulk_modulus_GPa": 108, "bulk_modulus_bounds_GPa": [108, 111], "shear_modulus_bounds_GPa": [49.1, 58.8], "universal_anisotropy_index": 1.0, "bulk_over_shear_modulus": 2.03, "young_moduli_along_x_y_z_GPa": [153, 176, 178], "linear_compressibilities_along_x_y_z_per_TPa": [4.05, 2.61, 2.57], "longitudinal_sound_speed_km_per_s": 6.3, "transverse_sound_speed_km_per_s": 3.44, "mean_sound_speed_km_per_s": 3.83, "debye_temperature_K": 447, "minimum_lattice_thermal_conductivity_W_per_m_K": 1.1}, "structure": {"cell": {"a": 12.416, "b": 5.668, "c": 5.659}, "sites": [["Y", "8d", 0.1644, 0, 0], ["O", "8e", 0.25, 0.2421, 0.25], ["S", "8f", 0, 0.1301, 0.6307]], "relaxed_in": "r²SCAN", "starting_structure": "a calculated one from the Alexandria database"}, "ground_state": {"method": "r²SCAN", "program": "dft", "energy_above_hull_meV_per_atom": 38, "magnetic_order": "none"}, "run_times": {"this_property": ["r²SCAN relaxation in a fixed cell for the elastic constants, 6 runs (12 atoms, 96 k-points): from 9 s (6 steps) to 13 s (5 steps) on 16 vCPUs, summing to 64 s."]}}